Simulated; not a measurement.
{"formula": "SrRh3B2", "space_group": "P6/mmm", "property": "relaxed structure and formation energy", "method": {"name": "r²SCAN", "program": "dft", "known_error": "On alloys and other crystals with few anions or none in our tests, it missed measured formation enthalpies by 0.05 eV per atom and volumes by 1.5% on average. Its competing phases and elements may have used one too. Put on one zero, their energies agreed within 0.13 meV per atom in nine of ten, but about one magnetic run in fifty ended in another state."}, "notes": ["A learned potential took the relaxation's first steps, and DFT finished it. No distortion of lower symmetry was looked for, except any that an order of spins or orbitals brings, so the crystal may be unstable against one.", "The hull is built from a list of measured and predicted phases of these elements, in the same method. Most of those were relaxed by a learned potential and then loosely by DFT, which in a few left the potential's cell as it was.", "In our tests the cohesive energies of 22 transition metals missed by 0.4 eV per atom on average, and a compound carries its elements' errors in proportion.", "The states at the Fermi level are averaged over about 0.1 eV.", "Our list of phases has no other structure of this formula, so none was compared."], "structure": {"cell": {"a": 5.642, "c": 2.932}, "sites": [["Sr", "1a", 0, 0, 0], ["Rh", "3g", 0.5, 0, 0.5], ["B", "2c", "1/3", "2/3", 0]], "relaxed_in": "r²SCAN", "before_relaxation": {"source": "a calculated one, made by putting other elements into a structure from the Materials Project or the Crystallography Open Database and relaxing it with the learned potential PET-OMat", "space_group": "P6/mmm", "cell": {"a": 5.669, "c": 2.951}, "sites": [["Sr", "1a", 0, 0, 0], ["Rh", "3g", 0.5, 0, 0.5], ["B", "2c", "1/3", "2/3", 0]]}}, "values": {"formation_energy_eV_per_atom": -0.608, "energy_above_hull_meV_per_atom": 0, "cohesive_energy_eV_per_atom": 5.69, "band_gap_eV": 0.0, "states_at_fermi_level_per_eV_per_atom": 0.21, "unenhanced_sommerfeld_coefficient_mJ_per_K2_per_mol_of_atoms": 0.48, "density_g_per_cm3": 8.58, "volume_Å3_per_atom": 13.47, "magnetic_order": "none", "dimensions_of_bonding": 3, "is_polar": false, "nearest_neighbours_Å": {"Rh–B": 2.19, "Sr–Sr": 2.93}, "neighbours": {"Sr": "2 Sr at 2.93 Å, 12 Rh at 3.18 Å and 6 B at 3.26 Å", "Rh": "4 B at 2.19 Å, 6 Rh (4 at 2.82 and 2 at 2.93 Å) and 4 Sr at 3.18 Å", "B": "6 Rh at 2.19 Å and 3 Sr at 3.26 Å"}, "lowest_mixture_of_other_formulas": [{"formula": "Sr5Rh14B10", "space_group": "Fmmm", "share_of_atoms": 0.967, "formation_energy_eV_per_atom": -0.626, "structure_is_from": "the Materials Project"}, {"formula": "Rh", "share_of_atoms": 0.033}], "energy_above_that_mixture_meV_per_atom": -2}, "notes_on_the_results": {"notes": ["The formation energy is relative to fcc Sr (ferromagnetic in r²SCAN, unlike the real metal; the moments lower it by about 8 meV per atom), fcc Rh and α-rhombohedral B.", "The relaxed crystal is itself among the listed phases, one built by analogy with a form of CaRh₃B₂.", "No lower state came from starting with parallel spins."]}, "run_times": {"relaxation_and_ground_state": ["The learned potential PET-MAD, first guess at the structure, which DFT may not use (6 atoms): 13 s on 4 vCPUs (AMD EPYC).", "r²SCAN single point, 5 runs (6 atoms): from 7 s (128 k-points, spin-polarised) to 10 s (588 k-points, spin-polarised, light settings) on 4 vCPUs (AMD EPYC), summing to 44 s.", "r²SCAN relaxation (6 atoms, 637 k-points, 6 steps): 11 s on 4 vCPUs (AMD EPYC).", "r²SCAN single point with band energies (6 atoms, 637 k-points, bands at 228 k-points): 13 s on 4 vCPUs (AMD EPYC).", "Together these used 5.4 vCPU-minutes."]}}